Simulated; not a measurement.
{"formula": "YZrMn4Ge4", "space_group": "P4/mmm", "property": "magnetic moments under pressure", "method": {"name": "r²SCAN, from cells of slightly less and more volume with the shape and atoms relaxed, at 0 K", "program": "dft", "known_error": "In our tests of r²SCAN on three strongly magnetic metals, the net moment's fall with pressure was within 12% of the measured one in two of them, but three times too small in YFe₂, and in 29 crystals whose d ln m/d ln V was 1 or more, another meta-GGA found no magnetic order in half, and typically differed by a factor of two in the rest."}, "notes": ["r²SCAN can give V, Cr or Mn moments that are too large, or that the real metal lacks, and may then make it far too soft. In one test, on ten metals in which a third or more of the atoms were of those elements and had at least 1 μB, three bulk moduli were 24 to 43% below the measured ones, and the rest within 18%.", "The remaining notes are on the crystal's structure and ground state.", "r²SCAN can give a metal moments that are too large, or that the real one lacks, and can choose the wrong order.", "r²SCAN's large moments on Mn made several metals' volumes over 5% too large in our tests."], "values": {"log_moment_slope_with_log_volume": 0.83, "hydrostatic_bulk_modulus_GPa": 92.2}, "structure": {"cell": {"a": 3.956, "c": 11.007}, "sites": [["Y", "1a", 0, 0, 0], ["Zr", "1d", 0.5, 0.5, 0.5], ["Mn", "4i", 0, 0.5, 0.2549], ["Ge", "2g", 0, 0, 0.3903], ["Ge", "2h", 0.5, 0.5, 0.1161]], "relaxed_in": "r²SCAN", "starting_structure": "a calculated one, made by putting other elements into a structure from the Materials Project or the Crystallography Open Database and relaxing it with the learned potential PET-OMat"}, "ground_state": {"method": "r²SCAN", "program": "dft", "energy_above_hull_meV_per_atom": 58, "magnetic_order": "antiferromagnetic"}, "notes_on_the_results": {"notes": ["With 2% less and more volume (steps of 0.02 in ln V), and the shape and atoms relaxed, in the same magnetic order, the pressure changes by +1.92 and −1.77 GPa, which is a bulk modulus of 92.2 GPa. Each 1% of volume changes a by 0.35% and c by 0.29%.", "The integral of the spin density's size, which is 1.57 μB per atom, changes by −1.69% when squeezed and by +1.62% when stretched, so d ln m/d ln V is 0.83."]}, "run_times": {"this_property": ["r²SCAN relaxation in a fixed cell, 5 runs (10 atoms, 486 k-points, spin-polarised): from 26 s to 89 s (both of those: 2 steps) on 16 vCPUs (Intel Xeon), summing to 4.1 min."]}}